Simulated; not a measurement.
{"formula": "CaYMn2O6", "space_group": "Pmn2_1", "property": "magnetic ground state among collinear orders", "method": {"name": "r²SCAN+U (U = 1.7 eV on Mn)", "program": "dft", "known_error": "On oxides and halides with a U in our tests, it told rightly whether a magnet has a net moment or is an antiferromagnet in 158 of 184, missed measured ordered moments by 0.3 μB on average, and gave an order to 10 of 11 that really have none. Its competing phases and elements may have used any of our builds. Put on one zero, their energies agreed within 0.13 meV per atom in nine of ten, but about one magnetic run in fifty ended in another state."}, "notes": ["The moments are spins alone, and a site's is that within a sphere whose radius is about 0.4 of its atom's shortest bond.", "The polarisation is averaged over about 0.1 eV."], "caution": "Some of these results are doubtful; see the notes after them.", "values": {"magnetic_order": "ferromagnetic", "kind_of_order_is_decided_in_this_method": true, "net_moment_μB_per_formula_unit": 7.0, "magnetisation_T": 0.76, "site_moments_μB": {"Mn": 3.11}, "spin_polarisation_at_fermi_level_percent": 100, "whole_band_gap_of_the_insulating_spin_eV": 3.69, "list_of_orders": [{"order": "parallel spins", "energy_meV_per_magnetic_atom": 0}, {"order": "spins opposed in half of the Mn–Mn pairs at 3.74 Å, none at 3.77 Å, none at 3.83 Å and none at 5.46 Å", "energy_meV_per_magnetic_atom": 26}, {"order": "spins opposed in all of the Mn–Mn pairs at 3.74 Å, none at 3.77 Å, none at 3.83 Å and none at 5.46 Å", "energy_meV_per_magnetic_atom": 49}, {"order": "spins opposed in none of the Mn–Mn pairs at 3.74 Å, half at 3.77 Å, half at 3.83 Å and all at 5.46 Å", "energy_meV_per_magnetic_atom": 70}, {"order": "spins opposed in all of the Mn–Mn pairs at 3.74 Å, all at 3.77 Å, all at 3.83 Å and none at 5.46 Å", "energy_meV_per_magnetic_atom": 285}]}, "structure": {"cell": {"a": 7.469, "b": 5.467, "c": 5.291}, "sites": [["Ca", "2a", 0, 0.1993, 0], ["Y", "2a", 0, 0.6884, 0.4744], ["Mn", "4b", 0.2501, 0.2459, 0.4887], ["O", "2a", 0, 0.2776, 0.5707], ["O", "2a", 0, 0.7734, 0.8933], ["O", "4b", 0.2023, 0.9498, 0.2901], ["O", "4b", 0.2062, 0.4605, 0.1988]], "relaxed_in": "r²SCAN+U (U = 1.7 eV on Mn)", "starting_structure": "a calculated one from the Materials Project"}, "ground_state": {"method": "r²SCAN+U", "program": "dft", "energy_above_hull_meV_per_atom": 0}, "notes_on_the_results": {"notes": ["By their coarse meshes of k-points, the list's energies can be several meV off.", "The pairs that O bridges at over 140° are Mn–O–Mn at 3.73 to 3.84 Å (149 to 154°).", "This is the lowest state found from 14 collinear starts. The list's distances and energies, per Mn, are from rougher runs with fewer k-points, on the structure relaxed from parallel spins. With the two compared states relaxed and with the full k-points, the best other state of short period (spins opposed in all of the pairs at 3.74 Å, none at 3.77 Å, none at 3.83 Å and none at 5.46 Å) lies 29 meV per Mn higher. An order that turns over less often, as with two layers up and two down, or unevenly, as with one spin in four, lies closer to parallel spins, at +24 meV per Mn with the full k-points, but isn't counted as the best other state. The list leaves out further states, from +77 up.", "The electrons with a U may settle in several states, and this is the lowest that a search found in this cell.", "It is a half-metal, with its gap in the minority spin.", "The crystal comes out as a metal with its U, which suits insulators: a U favours moments, and an order of charges or orbitals that would open a gap can be missed."]}}